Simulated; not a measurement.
{"series": "Core levels of the products of the adsorption of ZrCp(NMe2)3 on Si(100)", "what_changes": "how the surface is ended", "about": "These values are gathered from the members' own records, and the series may have further members that aren't given here. A pair of members is compared in the methods that have both. The methods disagree on it if two put it in opposite orders, each by more than any stated margin, and it's otherwise too close to tell if one is within that margin. Signs are counted likewise. A percentage is null where the mean size is within the margin. Agreement between methods doesn't show that they're right.", "quantities": [{"quantity": "Zr 3d5/2 binding energy from the clean face's vacuum level, in eV", "methods_and_checks": ["Plane-wave PAW DFT in VASP 6.6.1, as the difference of total energies with and without a core hole, corrected on a surface for the hole's periodic images. Each functional takes the same structure, which r²SCAN+rVV10 in our DFT code relaxed, mostly from a learned potential's proposal. Each element's binding energies are tied to one measured line, so the functionals' agreement on their size shows little, and it's their changes between members that test them. The runs have a frozen core, and on our test molecules r²SCAN's 2p shifts of Al, Si, P and S were on average 6 to 7% larger than all-electron PySCF's, by up to 0.6 eV, and some metals' were off by as large a share or more. A small shift whose initial- and final-state parts nearly cancel can be off by a larger one. A member with unlike atoms of an element gives the sort that its note names. Unless the quantity names an element, that atom can be of another element from one member to the next, as the one that binds comes first. Outside metals each face has its own zero, its vacuum level, so a change of binding energy between faces includes that of their potentials, and spectra wouldn't show it as it stands. Members can differ in their site and coverage, and their own records have the known errors."], "members": [{"member": "Si(100)-(2×1), with one F on each dimer atom", "note": "3d5/2 of Zr in C9H17N2Zr, bonded to 2 N and 5 C, and to 2 F of the surface; its sort is unchecked against measurements", "r²SCAN": 186.44, "HSE06": 186.38, "PBEsol": 186.14}, {"member": "Si(100)-(2×1), with one OH and one H on each dimer, and every OH on the same side of the row", "note": "3d5/2 of Zr in C11H24N3Zr, bonded to 3 N and 5 C, and to O of the surface; its own record has a doubt; its sort is unchecked against measurements. Its energy was slow to settle, probably as electrons drifted into a level that the hole pulls down, so every functional's value may include some or all of that transfer.", "HSE06": 185.38, "PBEsol": 185.09}]}, {"quantity": "shift from free ZrCp(NMe2)3's Zr bonded to 3 N and 5 C, in eV", "methods_and_checks": ["Plane-wave PAW DFT in VASP 6.6.1, as the difference of total energies with and without a core hole, corrected on a surface for the hole's periodic images. Each functional takes the same structure, which r²SCAN+rVV10 in our DFT code relaxed, mostly from a learned potential's proposal. Each element's binding energies are tied to one measured line, so the functionals' agreement on their size shows little, and it's their changes between members that test them. The runs have a frozen core, and on our test molecules r²SCAN's 2p shifts of Al, Si, P and S were on average 6 to 7% larger than all-electron PySCF's, by up to 0.6 eV, and some metals' were off by as large a share or more. A small shift whose initial- and final-state parts nearly cancel can be off by a larger one. A member with unlike atoms of an element gives the sort that its note names. Unless the quantity names an element, that atom can be of another element from one member to the next, as the one that binds comes first. Outside metals each face has its own zero, its vacuum level, so a change of binding energy between faces includes that of their potentials, and spectra wouldn't show it as it stands. Members can differ in their site and coverage, and their own records have the known errors."], "members": [{"member": "Si(100)-(2×1), with one F on each dimer atom", "note": "3d5/2 of Zr in C9H17N2Zr, bonded to 2 N and 5 C, and to 2 F of the surface; counted from free ZrCp(NMe2)3's Zr bonded to 3 N and 5 C; its sort is unchecked against measurements", "r²SCAN": 0.98, "HSE06": 0.98, "PBEsol": 0.95}, {"member": "Si(100)-(2×1), with one OH and one H on each dimer, and every OH on the same side of the row", "note": "3d5/2 of Zr in C11H24N3Zr, bonded to 3 N and 5 C, and to O of the surface; counted from free ZrCp(NMe2)3's Zr bonded to 3 N and 5 C; its own record has a doubt; its sort is unchecked against measurements. Its energy was slow to settle, probably as electrons drifted into a level that the hole pulls down, so every functional's value may include some or all of that transfer.", "HSE06": -0.02, "PBEsol": -0.1}]}, {"quantity": "N 1s binding energy from the clean face's vacuum level, in eV", "methods_and_checks": ["Plane-wave PAW DFT in VASP 6.6.1, as the difference of total energies with and without a core hole, corrected on a surface for the hole's periodic images. Each functional takes the same structure, which r²SCAN+rVV10 in our DFT code relaxed, mostly from a learned potential's proposal. Each element's binding energies are tied to one measured line, so the functionals' agreement on their size shows little, and it's their changes between members that test them. The runs have a frozen core, and on our test molecules r²SCAN's 2p shifts of Al, Si, P and S were on average 6 to 7% larger than all-electron PySCF's, by up to 0.6 eV, and some metals' were off by as large a share or more. A small shift whose initial- and final-state parts nearly cancel can be off by a larger one. A member with unlike atoms of an element gives the sort that its note names. Unless the quantity names an element, that atom can be of another element from one member to the next, as the one that binds comes first. Outside metals each face has its own zero, its vacuum level, so a change of binding energy between faces includes that of their potentials, and spectra wouldn't show it as it stands. Members can differ in their site and coverage, and their own records have the known errors."], "members": [{"member": "Si(100)-(2×1), with one F on each dimer atom", "note": "1s of N in C2H6N, bonded to 2 C, and to Si of the surface; its sort is unchecked against measurements", "r²SCAN": 404.0, "HSE06": 404.06, "PBEsol": 404.11}, {"member": "Si(100)-(2×1), with one OH and one H on each dimer, and every OH on the same side of the row", "note": "1s of N in C11H24N3Zr, bonded to 2 C and Zr; its sort is unchecked against measurements", "r²SCAN": 402.1, "HSE06": 402.13, "PBEsol": 402.25}], "agreement": {"margin": 0.1, "all methods": {"on_each_member's_sign": {"agree": 2, "disagree": 0}, "on_each_pair's_order": {"agree": 1, "disagree": 0}}, "HSE06 against r²SCAN": {"on_each_member's_sign": {"agree": 2, "disagree": 0}, "on_each_pair's_order": {"agree": 1, "disagree": 0}, "mean_difference": 0.045, "mean_absolute_difference_as_percent_of_the_mean_size": 0.0, "mean_absolute_difference_in_changes_between_members_as_percent_of_their_mean_size": 1.6}, "PBEsol against r²SCAN": {"on_each_member's_sign": {"agree": 2, "disagree": 0}, "on_each_pair's_order": {"agree": 1, "disagree": 0}, "mean_difference": 0.13, "mean_absolute_difference_as_percent_of_the_mean_size": 0.0, "mean_absolute_difference_in_changes_between_members_as_percent_of_their_mean_size": 2.1}}}, {"quantity": "shift from free ZrCp(NMe2)3's N bonded to 2 C and Zr, in eV", "methods_and_checks": ["Plane-wave PAW DFT in VASP 6.6.1, as the difference of total energies with and without a core hole, corrected on a surface for the hole's periodic images. Each functional takes the same structure, which r²SCAN+rVV10 in our DFT code relaxed, mostly from a learned potential's proposal. Each element's binding energies are tied to one measured line, so the functionals' agreement on their size shows little, and it's their changes between members that test them. The runs have a frozen core, and on our test molecules r²SCAN's 2p shifts of Al, Si, P and S were on average 6 to 7% larger than all-electron PySCF's, by up to 0.6 eV, and some metals' were off by as large a share or more. A small shift whose initial- and final-state parts nearly cancel can be off by a larger one. A member with unlike atoms of an element gives the sort that its note names. Unless the quantity names an element, that atom can be of another element from one member to the next, as the one that binds comes first. Outside metals each face has its own zero, its vacuum level, so a change of binding energy between faces includes that of their potentials, and spectra wouldn't show it as it stands. Members can differ in their site and coverage, and their own records have the known errors."], "members": [{"member": "Si(100)-(2×1), with one F on each dimer atom", "note": "1s of N in C2H6N, bonded to 2 C, and to Si of the surface; counted from free ZrCp(NMe2)3's N bonded to 2 C and Zr (the mean of 3 such atoms, at 402.79 eV in r²SCAN, which lie from 402.59 to 402.92); its sort is unchecked against measurements", "r²SCAN": 1.21, "HSE06": 1.25, "PBEsol": 1.12}, {"member": "Si(100)-(2×1), with one OH and one H on each dimer, and every OH on the same side of the row", "note": "1s of N in C11H24N3Zr, bonded to 2 C and Zr; counted from free ZrCp(NMe2)3's N bonded to 2 C and Zr (the mean of 3 such atoms, at 402.79 eV in r²SCAN, which lie from 402.59 to 402.92); its sort is unchecked against measurements", "r²SCAN": -0.7, "HSE06": -0.68, "PBEsol": -0.74}], "agreement": {"margin": 0.1, "all methods": {"on_each_member's_sign": {"agree": 2, "disagree": 0}, "on_each_pair's_order": {"agree": 1, "disagree": 0}}, "HSE06 against r²SCAN": {"on_each_member's_sign": {"agree": 2, "disagree": 0}, "on_each_pair's_order": {"agree": 1, "disagree": 0}, "mean_difference": 0.03, "mean_absolute_difference_as_percent_of_the_mean_size": 3.1, "mean_absolute_difference_in_changes_between_members_as_percent_of_their_mean_size": 1.0}, "PBEsol against r²SCAN": {"on_each_member's_sign": {"agree": 2, "disagree": 0}, "on_each_pair's_order": {"agree": 1, "disagree": 0}, "mean_difference": -0.065, "mean_absolute_difference_as_percent_of_the_mean_size": 6.8, "mean_absolute_difference_in_changes_between_members_as_percent_of_their_mean_size": 2.6}}}, {"quantity": "C 1s binding energy from the clean face's vacuum level, in eV", "methods_and_checks": ["Plane-wave PAW DFT in VASP 6.6.1, as the difference of total energies with and without a core hole, corrected on a surface for the hole's periodic images. Each functional takes the same structure, which r²SCAN+rVV10 in our DFT code relaxed, mostly from a learned potential's proposal. Each element's binding energies are tied to one measured line, so the functionals' agreement on their size shows little, and it's their changes between members that test them. The runs have a frozen core, and on our test molecules r²SCAN's 2p shifts of Al, Si, P and S were on average 6 to 7% larger than all-electron PySCF's, by up to 0.6 eV, and some metals' were off by as large a share or more. A small shift whose initial- and final-state parts nearly cancel can be off by a larger one. A member with unlike atoms of an element gives the sort that its note names. Unless the quantity names an element, that atom can be of another element from one member to the next, as the one that binds comes first. Outside metals each face has its own zero, its vacuum level, so a change of binding energy between faces includes that of their potentials, and spectra wouldn't show it as it stands. Members can differ in their site and coverage, and their own records have the known errors."], "members": [{"member": "Si(100)-(2×1), with one F on each dimer atom", "note": "1s of C in C2H6N, bonded to 3 H and N; its sort is unchecked against measurements", "r²SCAN": 291.02, "HSE06": 291.03, "PBEsol": 290.95}, {"member": "Si(100)-(2×1), with one OH and one H on each dimer, and every OH on the same side of the row", "note": "1s of C in C11H24N3Zr, bonded to 3 H and N; the mean of 2 at 289.33 and 4 at 290.38 in r²SCAN; its sort is unchecked against measurements", "r²SCAN": 290.03, "HSE06": 290.06, "PBEsol": 289.93}], "agreement": {"margin": 0.1, "all methods": {"on_each_member's_sign": {"agree": 2, "disagree": 0}, "on_each_pair's_order": {"agree": 1, "disagree": 0}}, "HSE06 against r²SCAN": {"on_each_member's_sign": {"agree": 2, "disagree": 0}, "on_each_pair's_order": {"agree": 1, "disagree": 0}, "mean_difference": 0.02, "mean_absolute_difference_as_percent_of_the_mean_size": 0.0, "mean_absolute_difference_in_changes_between_members_as_percent_of_their_mean_size": 2.0}, "PBEsol against r²SCAN": {"on_each_member's_sign": {"agree": 2, "disagree": 0}, "on_each_pair's_order": {"agree": 1, "disagree": 0}, "mean_difference": -0.085, "mean_absolute_difference_as_percent_of_the_mean_size": 0.0, "mean_absolute_difference_in_changes_between_members_as_percent_of_their_mean_size": 3.0}}}, {"quantity": "shift from free ZrCp(NMe2)3's C bonded to 3 H and N, in eV", "methods_and_checks": ["Plane-wave PAW DFT in VASP 6.6.1, as the difference of total energies with and without a core hole, corrected on a surface for the hole's periodic images. Each functional takes the same structure, which r²SCAN+rVV10 in our DFT code relaxed, mostly from a learned potential's proposal. Each element's binding energies are tied to one measured line, so the functionals' agreement on their size shows little, and it's their changes between members that test them. The runs have a frozen core, and on our test molecules r²SCAN's 2p shifts of Al, Si, P and S were on average 6 to 7% larger than all-electron PySCF's, by up to 0.6 eV, and some metals' were off by as large a share or more. A small shift whose initial- and final-state parts nearly cancel can be off by a larger one. A member with unlike atoms of an element gives the sort that its note names. Unless the quantity names an element, that atom can be of another element from one member to the next, as the one that binds comes first. Outside metals each face has its own zero, its vacuum level, so a change of binding energy between faces includes that of their potentials, and spectra wouldn't show it as it stands. Members can differ in their site and coverage, and their own records have the known errors."], "members": [{"member": "Si(100)-(2×1), with one F on each dimer atom", "note": "1s of C in C2H6N, bonded to 3 H and N; counted from free ZrCp(NMe2)3's C bonded to 3 H and N; its sort is unchecked against measurements", "r²SCAN": 0.21, "HSE06": 0.23, "PBEsol": 0.15}, {"member": "Si(100)-(2×1), with one OH and one H on each dimer, and every OH on the same side of the row", "note": "1s of C in C11H24N3Zr, bonded to 3 H and N; the mean of 2 at -1.48 and 4 at -0.43 in r²SCAN; counted from free ZrCp(NMe2)3's C bonded to 3 H and N; its sort is unchecked against measurements", "r²SCAN": -0.78, "HSE06": -0.74, "PBEsol": -0.87}], "agreement": {"margin": 0.1, "all methods": {"on_each_member's_sign": {"agree": 2, "disagree": 0}, "on_each_pair's_order": {"agree": 1, "disagree": 0}}, "HSE06 against r²SCAN": {"on_each_member's_sign": {"agree": 2, "disagree": 0}, "on_each_pair's_order": {"agree": 1, "disagree": 0}, "mean_difference": 0.03, "mean_absolute_difference_as_percent_of_the_mean_size": 6.1, "mean_absolute_difference_in_changes_between_members_as_percent_of_their_mean_size": 2.0}, "PBEsol against r²SCAN": {"on_each_member's_sign": {"agree": 2, "disagree": 0}, "on_each_pair's_order": {"agree": 1, "disagree": 0}, "mean_difference": -0.075, "mean_absolute_difference_as_percent_of_the_mean_size": 15.2, "mean_absolute_difference_in_changes_between_members_as_percent_of_their_mean_size": 3.0}}}, {"quantity": "shift from free ZrCp(NMe2)3's C bonded to H, 2 C and Zr, in eV", "methods_and_checks": ["Plane-wave PAW DFT in VASP 6.6.1, as the difference of total energies with and without a core hole, corrected on a surface for the hole's periodic images. Each functional takes the same structure, which r²SCAN+rVV10 in our DFT code relaxed, mostly from a learned potential's proposal. Each element's binding energies are tied to one measured line, so the functionals' agreement on their size shows little, and it's their changes between members that test them. The runs have a frozen core, and on our test molecules r²SCAN's 2p shifts of Al, Si, P and S were on average 6 to 7% larger than all-electron PySCF's, by up to 0.6 eV, and some metals' were off by as large a share or more. A small shift whose initial- and final-state parts nearly cancel can be off by a larger one. A member with unlike atoms of an element gives the sort that its note names. Unless the quantity names an element, that atom can be of another element from one member to the next, as the one that binds comes first. Outside metals each face has its own zero, its vacuum level, so a change of binding energy between faces includes that of their potentials, and spectra wouldn't show it as it stands. Members can differ in their site and coverage, and their own records have the known errors."], "members": [{"member": "Si(100)-(2×1), with one F on each dimer atom", "note": "1s of C in C9H17N2Zr, bonded to H, 2 C and Zr; counted from free ZrCp(NMe2)3's C bonded to H, 2 C and Zr; its sort is unchecked against measurements", "r²SCAN": 0.35, "HSE06": 0.34, "PBEsol": 0.32}, {"member": "Si(100)-(2×1), with one OH and one H on each dimer, and every OH on the same side of the row", "note": "1s of C in C11H24N3Zr, bonded to H, 2 C and Zr; counted from free ZrCp(NMe2)3's C bonded to H, 2 C and Zr; its sort is unchecked against measurements", "r²SCAN": -0.35, "HSE06": -0.35, "PBEsol": -0.39}], "agreement": {"margin": 0.1, "all methods": {"on_each_member's_sign": {"agree": 2, "disagree": 0}, "on_each_pair's_order": {"agree": 1, "disagree": 0}}, "HSE06 against r²SCAN": {"on_each_member's_sign": {"agree": 2, "disagree": 0}, "on_each_pair's_order": {"agree": 1, "disagree": 0}, "mean_difference": -0.005, "mean_absolute_difference_as_percent_of_the_mean_size": 1.4, "mean_absolute_difference_in_changes_between_members_as_percent_of_their_mean_size": 1.4}, "PBEsol against r²SCAN": {"on_each_member's_sign": {"agree": 2, "disagree": 0}, "on_each_pair's_order": {"agree": 1, "disagree": 0}, "mean_difference": -0.035, "mean_absolute_difference_as_percent_of_the_mean_size": 10.0, "mean_absolute_difference_in_changes_between_members_as_percent_of_their_mean_size": 1.4}}}]}